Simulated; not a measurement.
{"formula": "VMnFe14", "space_group": "Cmmm", "property": "orbital make-up of the electronic states", "method": {"name": "r²SCAN, with Löwdin's projections of the states", "program": "our DFT code", "known_error": "In our tests on 61 crystals, our DFT code and VASP agreed within 0.05 eV on a centre and 1 point on a share nine times in ten, but another choice of orbitals often changes a share by 10 to 60% of itself, and typically moves a centre by 0.1 eV, or by 0.3 for an early metal's d and 0.7 for a metal's p."}, "notes": ["Our DFT code projects the states on free atoms' orbitals, made orthogonal by Löwdin's method, and our own script averages over energy, so counts and shares are approximate.", "A shell's centre is the mean energy of the middle 80% of its filled states, over all its element's atoms, and its marks are the means around their 10% and 90% points. Its count includes its share of the bonds, so a formally empty shell has one too.", "Energies are from the Fermi level, and states are counted down to −12 eV, or −17 for V 3d. A shell may have gaps between its marks, so its centre is a mean and needn't be a level. Weight in a distant band can pull a mark far out, and the centre too.", "Densities of states are of both spins, and are converged to about 5%, except beside narrow peaks and in dips. Those at the Fermi level are averaged over about 0.1 eV, so beside a steep edge they take in its tail.", "The rest of the states lies in shells that aren't named, such as most elements' outer s, or in no orbital, as between the atoms. Most metals' empty p shells aren't projected on, so their neighbours' counts and shares take in part of that weight.", "The remaining notes are on the crystal's structure and ground state.", "r²SCAN puts the magnetic metals Cr, Fe and Co too low in energy beside many of their compounds, so one that has been made can seem unstable, most of all where that element is among its competing phases.", "r²SCAN can give a metal moments that are too large, or that the real one lacks, and can choose the wrong order."], "values": {"filled_shells": {"V 3d": {"electrons_per_atom": 3.9, "centre_eV": -2.48, "lower_mark_eV": -4.1, "upper_mark_eV": -1.0}, "Mn 3d": {"electrons_per_atom": 5.8, "centre_eV": -2.02, "lower_mark_eV": -4.2, "upper_mark_eV": -0.6}, "Fe 3d": {"electrons_per_atom": 6.8, "centre_eV": -2.37, "lower_mark_eV": -4.4, "upper_mark_eV": -0.7}}, "states_at_the_fermi_level_per_eV_per_atom": 0.64, "mean_states_per_eV_per_atom_in_ranges_from_the_fermi_level": {"−1.5 to 0 eV": 1.43, "−0.3 to 0 eV": 0.72, "0 to 0.3 eV": 0.67, "0 to 1.5 eV": 0.54}, "shares_at_the_fermi_level_percent": {"Fe 3d": 78, "Mn 3d": 7, "V 3d": 3, "the rest": 13}, "states_at_the_fermi_level_per_eV_per_atom_of_its_element": {"V 3d": 0.3, "Mn 3d": 0.72, "Fe 3d": 0.57}}, "structure": {"cell": {"a": 5.773, "b": 8.14, "c": 8.135}, "sites": [["V", "2a", 0, 0, 0], ["Mn", "2b", 0.5, 0, 0], ["Fe", "2c", 0.5, 0, 0.5], ["Fe", "2d", 0, 0, 0.5], ["Fe", "4e", 0.25, 0.25, 0], ["Fe", "4f", 0.25, 0.25, 0.5], ["Fe", "8n", 0, 0.254, 0.2492], ["Fe", "8o", 0.2479, 0, 0.2562]], "relaxed_in": "r²SCAN", "starting_structure": "a calculated one from the Alexandria database"}, "ground_state": {"method": "r²SCAN", "program": "our DFT code", "energy_above_hull_meV_per_atom": 32, "magnetic_order": "ferrimagnetic"}, "notes_on_the_results": {"notes": ["Within 1.5 eV of the Fermi level the density of states, per eV and atom and averaged over about 0.1 eV, is highest (1.94) at the lower end of that range. Within 1.5 eV of the Fermi level it is lowest (0.35) at +0.50 eV."]}, "run_times": {"this_property": ["Our DFT code, r²SCAN single point with density of states (16 atoms, 320 k-points, 1,568-point k-mesh for the density of states, spin-polarised): 2.2 min on 16 vCPUs (AMD EPYC)."]}}